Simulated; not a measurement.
{"film": "amorphous Ga–Zn oxide (Ga:Zn = 1:2)", "defect": "one H in an oxygen vacancy", "method": "Plane-wave PAW DFT in VASP 6.6.1, with the potentials In_d, Ga_d_GW, Zn, O and H, at 450 eV, in a periodic amorphous cell of about 72 metal atoms, made self-consistent at the one k-point (¼, ¼, ¼). Each run begins with a rough one in PBEsol, which in a charged cell gives a BRMIX warning, as it starts from neutral atoms. Every run is a single point at a structure that r²SCAN relaxed in our DFT code, in a cell that a learned potential had quenched. A defect's structure is a minimum from a search about one site. It needn't be the lowest there, nor its charge the stable one. The cell has one defect for about 100 O, and a uniform background cancels any charge. Its O are matched to the perfect film's by the least movement, which also names any vacant site, and a distance from the defect is from the nearest of that site and its H. r²SCAN and LAK are meta-GGAs, and HSE06 is a screened hybrid. A hyperfine coupling, as ESR or ENDOR sees it, is between the cell's one unpaired electron and a nucleus, with the atoms at rest, scalar relativity and no spin–orbit coupling. It has an isotropic (Fermi contact) part and a dipolar one, and its principal values include both. The core's polarisation is included for O, and left out for the metals. The nuclear g-factors are 5.586 for ¹H, −0.758 for ¹⁷O, 1.231 for ¹¹⁵In, 1.344 for ⁶⁹Ga and 0.350 for ⁶⁷Zn, from PySCF's table. An atom's spin is that within its own sphere, so the atoms' spins add up to less than one, and H's small sphere holds only about 37% of a neutral H atom's. The spread is the share of the atoms over which the spin lies, by the participation ratio of their spins' sizes. The pattern's standard deviation is that in field of all the ESR lines together, resolved splittings included, from the couplings of all the cell's In, Ga and H, taken as those isotopes, over all directions, at a g of 2 and in a much greater field. It isn't one line's width, and where one nucleus gives most of it, ESR may see separate lines. In, Ga and Zn count as bonded to O within 2.65, 2.35 and 2.5 Å, and to H within 2.45, 2.2 and 2.25, and H to O within 1.3.", "film's_making": "The film is modelled by 7 cubic, periodic and stoichiometric cells of 156 atoms, with no surface and no hydrogen of their own. A learned potential cooled each from a melt, at 30 K/ps from 1,900 to 700 K, at no pressure. Most compositions were cooled more slowly, but those like this one then tend to crystallise. 1 more of this film's cells was dropped for beginning to crystallise. r²SCAN relaxed the cells to zero pressure, though a cube keeps a shear stress of about 1 GPa, and aged them: it put a vacancy (neutral, and +2) or a proton at each O, or a hydride beside each metal atom, relaxed, undid that and relaxed again, and kept any form that was over 0.04 eV lower with no O–O or metal–metal bond. A wider search can still find lower ones. A sputtered or ALD film isn't made so, and its structure may differ.", "known_errors": "Such a form is almost never the stable one, and many sites have none. Of about 2,100, 99% lay over the mean of the two neighbouring charges in HSE06, and a neutral H atom by 1.7 to 3.2 eV. In eight small radicals in r²SCAN, each element's largest principal values were on average within 3% of those of PySCF with all electrons. In another, whose spin lies in a p orbital of O, r²SCAN's isotropic part there was 50% too large, and HSE06's 4%. At a Zn with spin in its d shell, the core's term that is left out can exceed the isotropic coupling. In six defects' cells in r²SCAN, four k-points moved the largest isotropic coupling by at most 3%, though in three the gap closed, so a larger cell, which wasn't tried, might not hold the electron so. LAK's and HSE06's values are at r²SCAN's structure, and would differ at their own. No second code has repeated a film.", "lab_check": "Against the largest principal values at ten nuclei, of interstitial Zn in ZnSe, H in CaF₂, muonium in MgO and the radicals ZnH, GaO and InO, HSE06's median miss was 5%, with eight within 30%, which passes our bars of 15% and three quarters. r²SCAN's was 5%, and LAK's 6%. But the only Ga and In among them, in GaO and InO, were 46 and 68% too small in HSE06, 30 and 44% in r²SCAN, and 10 and 12% in LAK. We found no measured coupling of a vacancy, or in a film.", "series": "Hyperfine couplings: single H atoms in oxygen vacancies in amorphous Ga–Zn oxide (Ga:Zn = 1:2)", "cell": {"name": "cell 1, site 154, from a later search", "atoms_with_no_defect": "Ga24 Zn48 O84", "side_Å": 12.56, "film's_density_g/cm³": 5.14}, "charge": "0", "hydrogen_is": "H on metal", "metals_about_the_vacant_site_in_the_perfect_film": "Ga2Zn", "atoms_within_4_Å_of_the_defect_or_described_below,_by_their_numbers_in_this_cell,_xyz_in_Å": "the vacant site: 0.64 0.23 0.42; H 155: 0.00 0.00 0.00; Zn 34: 1.42 -1.00 -0.12; Ga 20: -1.05 0.58 1.21; Ga 14: 2.44 0.73 1.46; O 81: -2.54 0.05 0.32; O 107: -0.79 -0.32 2.78; O 142: -0.90 2.41 1.35; O 146: 1.48 -2.44 1.09; Ga 13: -2.40 -1.77 -0.26; O 76: 2.46 2.56 0.92; Zn 50: -0.21 -2.19 2.10; O 141: 2.64 -0.88 -1.60; O 126: -1.24 -2.36 -1.53; O 127: 2.01 0.53 3.20; Zn 69: -0.37 -1.49 -3.01; Zn 31: 0.75 3.58 1.25; Zn 54: 2.03 0.55 -2.79; O 79: -1.14 2.51 -2.19; O 89: 4.15 0.56 0.68; Zn 28: -1.51 3.18 -0.42; O 119: -1.96 -2.66 1.29; Zn 68: 3.59 2.15 -0.68; O 122: 2.24 2.37 -2.13; O 92: 0.39 0.13 -3.79; Ga 7: 2.82 1.35 4.64", "electrons": "one more than O²⁻, OH⁻, H⁻ and H₂ need", "spin's_spread": {"r²SCAN": 0.041, "LAK": 0.04, "HSE06": 0.037}, "atom_with_the_most_spin_in_its_sphere": {"r²SCAN": "Ga 14", "LAK": "Ga 14", "HSE06": "Ga 14"}, "nuclei,_which_are_any_H_and_the_atoms_with_the_most_spin_or_contact_density": [{"nucleus": "¹H of atom 155", "neighbours_(and_how_many_O_each_metal_has)": "Ga at 1.70 Å (3 O), Zn at 1.74 Å (2 O); nearest O at 2.56 and 2.90 Å", "spin_in_s,_p_and_d": {"r²SCAN": "0.027 0.001 0.000", "LAK": "0.026 0.001 0.000", "HSE06": "0.025 0.001 0.000"}, "isotropic_coupling_MHz": {"r²SCAN": 107, "LAK": 103, "HSE06": 97}, "principal_values_MHz": {"r²SCAN": [102, 104, 114], "LAK": [98, 100, 111], "HSE06": [92, 95, 106]}}, {"nucleus": "⁶⁹Ga of atom 14", "neighbours": "O at 1.81, 1.88 and 1.90 Å; nearest metal Zn at 2.55 Å", "from_the_defect_Å": 2.13, "in_the_perfect_film": "O at 1.80, 1.86, 1.87 and 1.91 Å; nearest metal Zn at 2.82 Å", "moved_from_there_Å": 0.29, "spin_in_s,_p_and_d": {"r²SCAN": "0.105 0.122 0.013", "LAK": "0.111 0.126 0.012", "HSE06": "0.111 0.127 0.016"}, "isotropic_coupling_MHz": {"r²SCAN": 2031, "LAK": 2136, "HSE06": 2112}, "principal_values_MHz": {"r²SCAN": [1947, 1956, 2190], "LAK": [2046, 2054, 2308], "HSE06": [2025, 2033, 2279]}}, {"nucleus": "⁶⁷Zn of atom 34", "neighbours": "O at 1.88 and 1.93 Å; H at 1.74 Å; nearest metal Ga at 2.55 Å", "from_the_defect_Å": 1.55, "in_the_perfect_film": "O at 1.94, 1.99, 2.00 and 2.16 Å; nearest metal Zn at 2.87 Å", "moved_from_there_Å": 0.79, "spin_in_s,_p_and_d": {"r²SCAN": "0.012 0.050 0.028", "LAK": "0.011 0.051 0.025", "HSE06": "0.015 0.053 0.025"}, "isotropic_coupling_MHz": {"r²SCAN": 49.2, "LAK": 43.3, "HSE06": 58.2}, "principal_values_MHz": {"r²SCAN": [36.1, 37.3, 74.3], "LAK": [29.6, 31.0, 69.2], "HSE06": [44.9, 46.0, 83.6]}}, {"nucleus": "¹⁷O of atom 89", "neighbours_(and_how_many_O_each_metal_has)": "Ga at 1.88 Å (3 O), Zn at 1.95 Å (4 O), Zn at 2.01 Å (4 O), Zn at 2.17 Å (4 O)", "from_the_defect_Å": 3.53, "in_the_perfect_film": "Ga at 1.87 Å (4 O), Zn at 1.97 Å (4 O), Zn at 2.00 Å (4 O), Zn at 2.17 Å (4 O)", "moved_from_there_Å": 0.35, "spin_in_s,_p_and_d": {"r²SCAN": "0.006 0.075 0.000", "LAK": "0.006 0.076 0.000", "HSE06": "0.007 0.074 0.000"}, "isotropic_coupling_MHz": {"r²SCAN": -56.1, "LAK": -58.1, "HSE06": -56.3}, "principal_values_MHz": {"r²SCAN": [-40.9, -41.1, -86.5], "LAK": [-43.8, -43.9, -86.6], "HSE06": [-40.6, -41.1, -87.2]}}, {"nucleus": "¹⁷O of atom 146", "neighbours_(and_how_many_O_each_metal_has)": "Zn at 1.88 Å (2 O), Zn at 1.99 Å (4 O), Zn at 2.10 Å (5 O), Zn at 2.13 Å (4 O)", "from_the_defect_Å": 2.88, "in_the_perfect_film": "Zn at 1.94 Å (4 O), Zn at 2.00 Å (4 O), Zn at 2.07 Å (5 O), Zn at 2.13 Å (4 O)", "moved_from_there_Å": 0.05, "spin_in_s,_p_and_d": {"r²SCAN": "0.003 0.057 0.000", "LAK": "0.003 0.057 0.000", "HSE06": "0.003 0.052 0.000"}, "isotropic_coupling_MHz": {"r²SCAN": -24.3, "LAK": -27.3, "HSE06": -22.3}, "principal_values_MHz": {"r²SCAN": [-12.8, -13.0, -47.0], "LAK": [-16.7, -16.8, -48.2], "HSE06": [-11.7, -11.8, -43.6]}}, {"nucleus": "⁶⁹Ga of atom 20", "neighbours": "O at 1.82, 1.83 and 1.84 Å; H at 1.70 Å; nearest metal Zn at 3.03 Å", "from_the_defect_Å": 1.7, "in_the_perfect_film": "O at 1.84, 1.84, 1.85 and 1.87 Å; nearest metal Zn at 2.99 Å", "moved_from_there_Å": 0.18, "spin_in_s,_p_and_d": {"r²SCAN": "0.006 0.010 0.004", "LAK": "0.006 0.009 0.004", "HSE06": "0.006 0.010 0.004"}, "isotropic_coupling_MHz": {"r²SCAN": 118, "LAK": 107, "HSE06": 112}, "principal_values_MHz": {"r²SCAN": [110, 111, 134], "LAK": [98, 99, 122], "HSE06": [103, 105, 127]}}, {"nucleus": "⁶⁹Ga of atom 7", "neighbours": "O at 1.82, 1.83, 1.85 and 1.85 Å; nearest metal Zn at 2.74 Å", "from_the_defect_Å": 4.88, "in_the_perfect_film": "O at 1.83, 1.83, 1.84 and 1.85 Å; nearest metal Zn at 2.74 Å", "moved_from_there_Å": 0.14, "spin_in_s,_p_and_d": {"r²SCAN": "0.003 0.005 0.002", "LAK": "0.003 0.005 0.002", "HSE06": "0.003 0.005 0.002"}, "isotropic_coupling_MHz": {"r²SCAN": 52.5, "LAK": 49.3, "HSE06": 45.9}, "principal_values_MHz": {"r²SCAN": [48.4, 48.8, 60.4], "LAK": [44.9, 45.3, 57.6], "HSE06": [41.9, 42.2, 53.6]}}], "ESR_pattern's_standard_deviation_mT": {"whole": {"r²SCAN": 81.4, "LAK": 85.6, "HSE06": 84.7}, "without_the_nucleus_that_adds_most": {"r²SCAN": 5.6, "LAK": 5.1, "HSE06": 5.2}}, "run_times": ["r²SCAN single point with spin, and hyperfine couplings, in VASP (156 atoms): 871 s on 16 vCPUs (Intel Xeon).", "LAK single point with spin, and hyperfine couplings, in VASP (156 atoms): 1,167 s on 16 vCPUs (Intel Xeon).", "HSE06 single point with spin, and hyperfine couplings, in VASP (156 atoms): 3,909 s on 32 vCPUs (AMD EPYC)."]}